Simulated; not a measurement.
{"formula": "Ni5CuZn3", "space_group": "P-62m", "property": "orbital make-up of the electronic states", "method": {"name": "r²SCAN, with Löwdin's projections of the states", "program": "our DFT code", "known_error": "In our tests on 61 crystals, our DFT code and VASP agreed within 0.05 eV on a centre and 1 point on a share nine times in ten, but another choice of orbitals often changes a share by 10 to 60% of itself, and typically moves a centre by 0.1 eV, or by 0.3 for an early metal's d and 0.7 for a metal's p."}, "notes": ["Our DFT code projects the states on free atoms' orbitals, made orthogonal by Löwdin's method, and our own script averages over energy, so counts and shares are approximate.", "A shell's centre is the mean energy of the middle 80% of its filled states, over all its element's atoms, and its marks are the means around their 10% and 90% points. Its count includes its share of the bonds, so a formally empty shell has one too.", "In our tests against measurement (in arXiv:1505.05245 and arXiv:2007.11150), r²SCAN put the d states of Zn and Cd 1.6 to 3.2 eV too high.", "Energies are from the Fermi level, and states are counted down to −12 eV, or −17 for Zn 3d. A shell may have gaps between its marks, so its centre is a mean and needn't be a level. Weight in a distant band can pull a mark far out, and the centre too.", "Densities of states are of both spins, and are converged to about 5%, except beside narrow peaks and in dips. Those at the Fermi level are averaged over about 0.1 eV, so beside a steep edge they take in its tail.", "The rest of the states lies in shells that aren't named, such as most elements' outer s, or in no orbital, as between the atoms. Most metals' empty p shells aren't projected on, so their neighbours' counts and shares take in part of that weight."], "caution": "The crystal's structure or ground state is in some doubt; see the notes after the results.", "values": {"filled_shells": {"Ni 3d": {"electrons_per_atom": 9.0, "centre_eV": -1.7, "lower_mark_eV": -3.4, "upper_mark_eV": -0.5}, "Cu 3d": {"electrons_per_atom": 9.8, "centre_eV": -3.13, "lower_mark_eV": -4.3, "upper_mark_eV": -1.4}, "Zn 3d": {"electrons_per_atom": 10.0, "centre_eV": -7.41, "lower_mark_eV": -7.9, "upper_mark_eV": -6.8}}, "states_at_the_fermi_level_per_eV_per_atom": 0.65, "mean_states_per_eV_per_atom_in_ranges_from_the_fermi_level": {"−1.5 to 0 eV": 1.74, "−0.3 to 0 eV": 0.83, "0 to 0.3 eV": 0.58, "0 to 1.5 eV": 0.4}, "shares_at_the_fermi_level_percent": {"Ni 3d": 75, "Cu 3d": 2, "Zn 3d": 1, "the rest": 21}, "states_at_the_fermi_level_per_eV_per_atom_of_its_element": {"Ni 3d": 0.88, "Cu 3d": 0.14, "Zn 3d": 0.013}}, "structure": {"cell": {"a": 6.853, "c": 2.526}, "sites": [["Ni", "2c", "1/3", "2/3", 0], ["Ni", "3f", 0.3074, 0, 0], ["Cu", "1b", 0, 0, 0.5], ["Zn", "3g", 0.6363, 0, 0.5]], "relaxed_in": "r²SCAN", "starting_structure": "a calculated one from the Alexandria database"}, "ground_state": {"method": "r²SCAN", "program": "our DFT code", "energy_above_hull_meV_per_atom": 91, "magnetic_order": "ferromagnetic", "kind_of_order_is_decided_in_this_method": false}, "notes_on_the_results": {"notes": ["Within 1.5 eV of the Fermi level the density of states, per eV and atom and averaged over about 0.1 eV, is highest (2.52) at −0.70 eV. It stays above half of that from −1.48 to −0.33 eV. Within 1.5 eV of the Fermi level it is lowest (0.31) at +0.70 eV.", "The remaining notes are on the crystal's structure and ground state.", "The magnetic order is undecided, since the lowest states are too close to rank with confidence. DFT often gives a metal weak moments that the real one lacks, so this one's may not be real."]}, "run_times": {"this_property": ["Our DFT code, r²SCAN single point with density of states (9 atoms, 504 k-points, 3,146-point k-mesh for the density of states, spin-polarised): 62 s on 16 vCPUs (AMD EPYC)."]}}